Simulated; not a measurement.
{"formula": "AgTiPS5", "space_group": "P-1", "property": "relaxed structure and formation energy", "method": {"name": "r²SCAN+rVV10", "program": "dft", "known_error": "On layered crystals in our tests, it missed measured formation enthalpies by 0.08 eV per atom and volumes by 1.9% on average. Its competing phases and elements may have used any of our builds. Put on one zero, their energies agreed within 0.13 meV per atom in nine of ten, but about one magnetic run in fifty ended in another state."}, "notes": ["A learned potential took the relaxation's first steps, and DFT finished it. No distortion of lower symmetry was looked for, except any that an order of spins or orbitals brings, so the crystal may be unstable against one.", "The hull is built from a list of measured and predicted phases of these elements, in the same method. Most of those were relaxed by a learned potential and then loosely by DFT, which in a few left the potential's cell as it was.", "In our tests the cohesive energies of 22 transition metals missed by 0.4 eV per atom on average, and a compound carries its elements' errors in proportion.", "A label such as Ag1 counts that element's sites, in the structure's order.", "Our list of phases has no other structure of this formula, so none was compared.", "r²SCAN+rVV10 puts Cu's and Ag's filled d levels too high, so such a compound's gap is typically 0.6 to 1.1 eV too narrow, and can close."], "structure": {"cell": {"a": 7.165, "b": 6.965, "c": 15.12, "alpha": 78.57, "beta": 89.7, "gamma": 77.27}, "sites": [["Ag", "2i", 0.0471, 0.2824, 0.3679], ["Ag", "2i", 0.4467, 0.7542, 0.8471], ["Ti", "2i", 0.2258, 0.4987, 0.5], ["Ti", "2i", 0.2731, 0.5024, -0.0002], ["P", "2i", 0.0648, 0.2019, 0.1395], ["P", "2i", 0.461, 0.6693, 0.6352], ["S", "2i", 0.0024, 0.4855, 0.8853], ["S", "2i", 0.0517, 0.2484, 0.5393], ["S", "2i", 0.0986, 0.0426, 0.2637], ["S", "2i", 0.1486, 0.859, 0.9355], ["S", "2i", 0.273, 0.5259, 0.3375], ["S", "2i", 0.2813, 0.4701, 0.6635], ["S", "2i", 0.3037, 0.1447, 0.0621], ["S", "2i", 0.4111, 0.9104, 0.6885], ["S", "2i", 0.4426, 0.7535, 0.4961], ["S", "2i", 0.4749, 0.6143, 0.0899]], "relaxed_in": "r²SCAN+rVV10", "before_relaxation": {"source": "a guess, made by putting other elements into another crystal's structure, and relaxing or resizing it with learned potentials", "space_group": "P-1", "cell": {"a": 7.268, "b": 7.27, "c": 15.536, "alpha": 78.16, "beta": 89.88, "gamma": 77.12}, "sites": [["Ag", "2i", 0.046, 0.2978, 0.3633], ["Ag", "2i", 0.4456, 0.7459, 0.8442], ["Ti", "2i", 0.223, 0.4998, 0.4999], ["Ti", "2i", 0.2756, 0.5008, 0], ["P", "2i", 0.063, 0.2197, 0.1382], ["P", "2i", 0.4641, 0.6583, 0.6313], ["S", "2i", 0.0037, 0.4803, 0.8905], ["S", "2i", 0.0534, 0.2574, 0.5346], ["S", "2i", 0.0959, 0.0707, 0.2603], ["S", "2i", 0.1474, 0.841, 0.9342], ["S", "2i", 0.273, 0.5314, 0.3423], ["S", "2i", 0.2857, 0.4684, 0.6579], ["S", "2i", 0.3002, 0.1595, 0.0649], ["S", "2i", 0.4147, 0.8841, 0.6863], ["S", "2i", 0.4446, 0.7423, 0.4962], ["S", "2i", 0.4748, 0.6104, 0.0862]]}}, "values": {"formation_energy_eV_per_atom": -0.719, "energy_above_hull_meV_per_atom": 9, "cohesive_energy_eV_per_atom": 4.1, "band_gap_eV": 0.92, "gap_is_direct": false, "least_direct_gap_eV": 1.06, "density_g_per_cm3": 3.2, "volume_Å3_per_atom": 22.53, "magnetic_order": "none", "dimensions_of_bonding": 2, "is_polar": false, "nearest_neighbours_Å": {"P–S": 1.97, "Ti–S": 2.34, "Ag–S": 2.42}, "neighbours": {"Ag1": "4 S at 2.48 to 2.58 Å and 2 Ti at 3.16 Å [AgS₄, with angles of 96, 101, 112 and 135°]", "Ag2": "4 S (1 at 2.42, 1 at 2.49 and 2 at 2.56 Å) and 2 Ti at 3.05 and 3.07 Å [AgS₄ tetrahedron, angles 99 to 126°]", "Ti1 and Ti2": "6 S at 2.34 to 2.64 Å and 2 Ag at 3.05 to 3.16 Å [TiS₆ octahedron, uneven bonds, angles 79 to 107°]", "P1 and P2": "4 S at 1.97 to 2.08 Å", "S1 and S9": "1 P at 2.06 to 2.08 Å and 2 Ti at 2.60 to 2.64 Å", "S2 and S10": "2 Ti at 2.34 to 2.35 Å and 1 Ag at 2.49 to 2.56 Å", "S3 and S8": "1 P at 1.97 Å and 1 Ag at 2.42 to 2.48 Å (P–S–Ag 100 to 107°)", "S4, S5, S6 and S7": "1 P at 2.07 to 2.08 Å, 1 Ti at 2.44 to 2.47 Å and 1 Ag at 2.56 to 2.58 Å"}, "shortest_distances_of_other_pairs_Å": {"Ti–Ti": 3.23}, "lowest_mixture_of_other_formulas": [{"formula": "Ag2Ti2P2S11", "space_group": "Pnma", "share_of_atoms": 0.531, "formation_energy_eV_per_atom": -0.696, "structure_is_from": "the Materials Project"}, {"formula": "Ag2PS3", "space_group": "P2_12_12_1", "share_of_atoms": 0.188, "formation_energy_eV_per_atom": -0.262, "structure_is_from": "the Materials Project"}, {"formula": "TiS2", "space_group": "P-3m1", "share_of_atoms": 0.141, "formation_energy_eV_per_atom": -1.515, "structure_is_from": "the Materials Project"}, {"formula": "TiP2S6", "space_group": "Fdd2", "share_of_atoms": 0.141, "formation_energy_eV_per_atom": -0.687, "structure_is_from": "the Materials Project"}], "energy_above_that_mixture_meV_per_atom": 9}, "notes_on_the_results": {"notes": ["Through its 4 S, each Ag shares edges with 2 Ti, and corners with 3 P. Through its 6 S, each Ti shares edges with 2 Ag, 2 Ti and 2 P. Through its 4 S, each P shares edges with 2 Ti, and corners with 3 Ag.", "The strongest bonds, judged by their lengths, form layers, and the shortest contact between those is S–S at 3.37 Å.", "The formation energy is relative to fcc Ag, ω-Ti (lower in r²SCAN+rVV10 than its usual form), black P (measured enthalpies usually start from red P or else from white P, which lies higher) and orthorhombic S₈.", "The relaxed crystal is itself among the listed phases, one built by analogy with a form of CuTiPS₅.", "No lower state came from starting with parallel or opposed spins.", "The band gap is indirect, from the zone-boundary point k = (0.5, 0, −0.5) to the zone-boundary point k = (0, 0, 0.5). The least direct gap lies at Γ. Here k is in the reciprocal axes of the conventional cell."]}, "run_times": {"relaxation_and_ground_state": ["The learned potential PET-MAD, first guess at the structure, which DFT may not use (32 atoms): 14 s on 4 vCPUs (Intel Xeon).", "r²SCAN+rVV10 single point, 4 runs (32 atoms): from 10 s (24 k-points, light settings) to 36 s (96 k-points) on 16 vCPUs (AMD EPYC), summing to 97 s.", "r²SCAN+rVV10 relaxation, 2 runs (32 atoms): 34 s (60 k-points, 2 steps) and 69 s (32 k-points, 9 steps) on 16 vCPUs (AMD EPYC).", "r²SCAN+rVV10 single point with band energies, 2 runs (32 atoms, 40 k-points): 22 s (bands at 29 k-points) and 45 s (bands at 111 k-points) on 16 vCPUs (AMD EPYC).", "Together these used 72 vCPU-minutes."]}}